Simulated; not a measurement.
{"formula": "Ba4RuIr2O10", "space_group": "Cmc2_1", "property": "refractive index and optical absorption", "method": {"name": "r²SCAN by independent particles, moved to HSE06's gap, without excitons, local fields, phonons or spin–orbit coupling", "program": "dft", "known_error": "In our test on PbTe, whose gap spin–orbit coupling nearly closes, this method falsely made it a solar cell of 28% efficiency."}, "notes": ["Spin–orbit coupling, which is left out, may change the gap and this spectrum.", "The onsets share the error of HSE06's gap. In our one test on a magnet of a 4d or 5d metal HSE06's gap was about 2 eV wider than the measured one, and in 44 magnetic insulators of 3d metals it missed by 0.7 eV on average.", "Coordinates of k are in the reciprocal axes of the conventional cell.", "The remaining notes are on the crystal's structure and ground state.", "The ground state's band edges weren't searched for again with spin–orbit coupling, so its gap with that may be too wide. The ground state's two gaps alone don't show whether spin–orbit coupling has inverted the bands.", "With spin–orbit coupling a gap in r²SCAN is usually too narrow, unless the bands are inverted, so it needn't be nearer the real one than the gap without.", "The magnetic orders were compared without spin–orbit coupling, which is strong on Ru, and can change which is lowest.", "r²SCAN can choose the wrong magnetic order, or give one to a crystal that really has none."], "caution": "Some of these results are doubtful; see the notes after them.", "structure": {"cell": {"a": 5.793, "b": 13.279, "c": 13.17}, "sites": [["Ba", "4a", 0, 0.0104, 0], ["Ba", "4a", 0, 0.2121, 0.2458], ["Ba", "4a", 0, 0.2849, 0.524], ["Ba", "4a", 0, 0.4918, 0.771], ["Ru", "4a", 0, 0.3749, 0.0347], ["Ir", "4a", 0, 0.1274, 0.736], ["Ir", "4a", 0, 0.2505, 0.8848], ["O", "4a", 0, 0.021, 0.229], ["O", "4a", 0, 0.2145, 0.0353], ["O", "4a", 0, 0.2879, 0.7337], ["O", "4a", 0, 0.4823, 0.5336], ["O", "8b", 0.2321, 0.1388, 0.8517], ["O", "8b", 0.2295, 0.3616, 0.9196], ["O", "8b", 0.2485, 0.1318, 0.6312]], "relaxed_in": "r²SCAN", "starting_structure": "a guess, made by putting other elements into another crystal's structure, and relaxing or resizing it with learned potentials"}, "values": {"refractive_index_at_long_wavelengths": 2.9, "electronic_permittivity": 8.44, "refractive_index_at_589_nm": 2.28, "refractive_index_at_589_nm_by_polarisation": {"along a": 2.0, "along b": 2.74, "along c": 2.19}, "birefringence_at_long_wavelengths": 0.4, "birefringence_at_589_nm": 0.742, "abbe_number": null, "onset_of_direct_absorption_at_1_per_μm_eV": 1.36, "onset_above_band_gap_eV": 0.0, "onset_of_direct_absorption_at_10_per_μm_eV": 1.4, "direct_absorption_at_589_nm_per_μm": 23, "efficiency_of_an_ideal_solar_cell_0.5_μm_thick_by_direct_absorption_percent": 33.5}, "ground_state": {"method": "r²SCAN", "program": "dft", "energy_above_hull_meV_per_atom": 0, "magnetic_order": "ferromagnetic", "kind_of_order_is_decided_in_this_method": false}, "notes_on_the_results": {"notes": ["Spin–orbit coupling takes much of r²SCAN's gap, so this spectrum, which lacks it, may be far from the real one.", "Every transition is moved up by 0.86 eV, which makes the least direct gap 1.36 eV, as in HSE06. That is also its band gap, to within 0.02 eV.", "The transition across r²SCAN's least direct gap, at a point near k = (0.44, 0.67, 0), is weak: its Kane energy 2|p|²/m is 0.13 eV, as a mean over polarisations (0.37 along a, 0.01 along b and 0.02 along c). That is summed over the 2 transitions within about 0.03 eV of the lowest. No transition at that point up to 3.0 eV higher has a mean Kane energy of 1 eV. But absorption is strong just above that gap, so the transition across the least direct gap doesn't describe the edge.", "The polarisations' onsets lie close together: their spread, from where one reaches 1 per μm to where all do, is 0.04 eV.", "Up to 8 eV, the mean ε₂, smoothed by 0.1 eV, has peaks of 10 at 1.5 eV, 8.2 at 2.3 eV, 2.6 at 4.6 eV and 7.2 at 7.8 eV.", "Light of 589 nm lies above the direct gap, so the index there is the real part of a complex one, which we haven't tested and which can change fast with the wavelength. The mean index doesn't rise from 656 nm to 486, where it is 2.47 and 0.98, so it has no Abbe number.", "Sunlight (AM1.5G) offers 34.5 mA/cm² above the band gap of 1.35 eV, of which a film 500 nm thick on a mirror, with no reflection at its front, absorbs 34.3. With only the radiative loss of a perfect absorber with that gap, a film's efficiency would be 33.5%. That is as uncertain as the absorption near the edge.", "The shift exceeds the gap that it corrects, so the strength of the absorption near the edge is uncertain. Where that absorption is strong, the index is uncertain too, even at long wavelengths. In a magnet one shift for all transitions is crude, and those within an ion's own shell, which colour many such crystals, are missing. If p, d or f levels of Ir form a band edge, spin–orbit coupling mixes them, which can brighten a weak or forbidden transition, though not one that parity forbids.", "HSE06 can hold up moments and open a false gap in a compound of a 4d or 5d metal that is really a metal, as many ruthenates and molybdates are.", "The remaining notes are on the crystal's structure and ground state.", "The magnetic order is undecided, since the lowest states are too close to rank with confidence.", "Without a U, the gap in r²SCAN of a compound with moments on an open d shell can be several times too narrow."]}, "run_times": {"this_property": ["HSE06 single point with band energies (34 atoms, 24 k-points, bands at 7 k-points, spin-polarised): 2.2 min on 32 vCPUs (AMD EPYC).", "r²SCAN single point with independent-particle optics (34 atoms, 80 k-points, 40-point k-mesh for the optics, 328 bands, k·p interpolation between the k-points, spin-polarised): 3.1 min on 16 vCPUs (AMD EPYC).", "r²SCAN single point with independent-particle optics (34 atoms, 80 k-points, 1 k-point for the optics, 110 empty bands, spin-polarised): 2.6 min on 16 vCPUs (AMD EPYC).", "Together these used 2.7 vCPU-hours."]}}